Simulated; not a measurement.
{"formula": "Eu3In2P4", "space_group": "Pnnm", "property": "relaxed structure and ground state", "method": {"name": "BLYP", "program": "dft", "in_general": "The crystal is relaxed with density functional theory in a plane-wave PAW code, using BLYP, a GGA functional, with spin. DFT starts from a learned potential's guess (PET-MAD or PET-OMat) where that lies near the starting structure, and from the starting structure too where the guess goes far. A few collinear magnetic orders are tried wherever a moment survives, and the relaxation keeps the starting symmetry unless such an order lowers it. All this is at 0 K, for perfectly ordered crystals, without zero-point energy, spin–orbit coupling, a Hubbard U or long-range dispersion forces."}, "notes": ["Eu's 4f electrons are in the valence. Functionals often place such levels poorly, and we haven't tested BLYP on them."], "values": {"volume_Å3_per_atom": 27.4, "density_g_per_cm3": 5.45, "formation_energy_eV_per_atom": -0.9, "band_gap_eV": 0.0, "magnetic_order": "ferromagnetic", "net_spin_moment_μB_per_formula_unit": 20.87, "largest_atomic_spin_moment_μB": 6.78}, "structure": {"cell": {"a": 6.935, "b": 16.223, "c": 4.383}, "sites": [["Eu", "2a", 0, 0, 0], ["Eu", "4g", 0.3073, 0.1982, 0], ["In", "4g", 0.136, 0.413, 0], ["P", "4g", 0.2419, 0.8305, 0], ["P", "4g", 0.2469, 0.5707, 0]], "relaxed_in": "BLYP", "starting_structure": "a measured one from the Crystallography Open Database", "before_relaxation": {"space_group": "Pnnm", "cell": {"a": 6.699, "b": 16.097, "c": 4.271}, "sites": [["Eu", "2a", 0, 0, 0], ["Eu", "4g", 0.2901, 0.1985, 0], ["In", "4g", 0.1376, 0.4138, 0], ["P", "4g", 0.2395, 0.8324, 0], ["P", "4g", 0.2425, 0.5687, 0]]}}, "measured": ["Measured at 90 K: a = 6.699 Å, b = 16.097 Å and c = 4.271 Å (Jiang et al., Inorganic Chemistry, 2005; COD 4309280). The relaxed volume is 7.1% larger. In the measured cell, the relaxed fractional coordinates put every atom within 0.12 Å of its measured place."], "notes_on_the_results": {"notes": ["Relaxed Eu₃In₂P₄: space group Pnnm, 18 atoms in the primitive cell, 27.40 Å³ per atom, 5.45 g/cm³", "Neighbours: Eu1 has 6 P (4 at 3.03 and 2 at 3.22 Å), 4 In at 3.63 Å and 2 Eu at 3.86 Å [EuP₆ octahedron]. Eu2 has 6 P (5 at 3.04 to 3.16 and 1 at 3.84 Å), 3 In (2 at 3.64 and 1 at 3.68 Å) and 1 Eu at 3.86 Å [EuP₆ octahedron, uneven bonds, angles 78 to 102°]. In has 4 P (2 at 2.67 and 2 at 2.70 Å), 1 In at 3.40 Å and 5 Eu (2 at 3.63, 2 at 3.64 and 1 at 3.68 Å) [InP₄ tetrahedron, angles 101 to 113°]. P1 has 2 In at 2.70 Å (108° apart) and 5 Eu (4 at 3.09 to 3.22 and 1 at 3.84 Å). P2 has 2 In at 2.67 Å (79° apart) and 4 Eu (2 at 3.03 and 2 at 3.04 Å).", "Formation energy: −0.900 eV per atom, from bcc Eu (space group Im-3m, antiferromagnetic in BLYP), tetragonal In (space group I4/mmm) and black P (space group Cmce; measured enthalpies usually start from red P or else from white P, which lies higher).", "Magnetism: undecided, since the lowest states are too close to rank with confidence. One has opposed spins and no net moment, and the results here are for another, which is ferromagnetic, with a net moment of 20.87 μB per formula unit (μ₀M = 0.987 T). The moments within atomic spheres, whose radii are about 0.4 of each atom's shortest bond and so grow with it, are Eu1 6.74, Eu2 6.78, P2 −0.03 μB.", "This is the lowest state found from 18 collinear starts. On the structure relaxed from parallel spins, rougher runs with fewer k-points give the states these energies in meV per Eu, by the share of pairs that are opposed: parallel, 0; none of Eu1–Eu2 at 3.86 Å, half of Eu2–Eu2 at 4.43 Å and all at 6.97 Å, +3.1; 1/4 of Eu1–Eu2 at 3.86 Å, half of Eu2–Eu2 at 4.43 Å and half at 6.97 Å, +4.0; all of Eu1–Eu2 at 3.86 Å, none of Eu2–Eu2 at 4.43 Å and none at 6.97 Å, +9.3. With the full k-points, and relaxed only where that promised a gain, the best other state lies 2.9 meV per Eu higher. The list leaves out further states, from +4.6 up.", "Band gap (BLYP): none, as the valence and conduction bands overlap, by at least 0.46 eV. The density of states at the Fermi level, averaged over about 0.1 eV, is 0.29 per eV per atom. Its spin polarisation is 65%, in favour of the majority spin."]}, "run_times": {"this_calculation": ["BLYP single point, 6 runs (18 atoms, spin-polarised): from 22 s to 58 s (both of those: 80 k-points, light settings) on 4 vCPUs, summing to 4.0 min.", "BLYP single point, 20 runs (spin-polarised): from 10 s (18 atoms, 80 k-points, light settings) to 3.0 min (18 atoms, 216 k-points) on 16 vCPUs, summing to 12 min.", "BLYP relaxation (18 atoms, 84 k-points, spin-polarised, 7 steps): 77 s on 16 vCPUs (Intel Xeon).", "BLYP single point with band energies, 3 runs (18 atoms, 216 k-points, spin-polarised): from 25 s (bands at 15 k-points) to 72 s (bands at 118 k-points) on 16 vCPUs (AMD EPYC), summing to 2.0 min.", "Together these used 4.2 vCPU-hours."]}}